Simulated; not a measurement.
{"formula": "BiMgO3", "space_group": "R3", "property": "electronic permittivity and Born charges", "method": {"name": "HSE06 perturbation theory, with the ions held, on the structure from r²SCAN", "program": "dft", "known_error": "In our tests of HSE06 on 19 crystals without moments, the electronic permittivity was typically 2% from the measured one, and at worst 35% too low."}, "notes": ["The indices and the reflectance, at normal incidence, hold well below the gap and above the vibrations, and the polarisability is by Clausius and Mossotti's relation. A single permittivity is a mean over directions, and the single index and the reflectance follow from the mean electronic permittivity. The principal indices are listed lowest first, and the birefringence is their spread.", "Tensors have x along a and y in the plane of a and b, and a Born tensor is that of the atom at its site's listed position, with a row for each direction of the field. An element's sites are numbered in the structure's order.", "The structure's stability wasn't tested in HSE06.", "The values leave out spin–orbit coupling.", "The remaining notes are on the crystal's structure and ground state.", "The gap in r²SCAN is typically 20 to 30% too narrow, by our tests."], "caution": "Some of these results are doubtful; see the notes after them.", "structure": {"cell": {"a": 5.542, "c": 14.216}, "sites": [["Bi", "3a", 0, 0, 0], ["Bi", "3a", 0, 0, 0.2738], ["Mg", "3a", 0, 0, 0.4829], ["Mg", "3a", 0, 0, 0.7745], ["O", "9b", 0.017, 0.313, 0.8731], ["O", "9b", 0.0289, 0.6151, 0.0435]], "relaxed_in": "r²SCAN", "starting_structure": "a calculated one from the Alexandria database"}, "values": {"electronic_permittivity": 4.7, "refractive_index": 2.17, "principal_refractive_indices": [2.074, 2.214, 2.214], "birefringence": 0.14, "reflectance_below_the_gap": 0.136, "electronic_polarisability_Å3_per_formula_unit": 8.31, "electronic_permittivity_tensor": [[4.9, 0, 0], [0, 4.9, 0], [0, 0, 4.3]], "born_charges_e": [{"site": "Bi1", "mean": 4.53, "tensor": [[5.28, 0, 0], [0, 5.28, 0], [0, 0, 3.02]]}, {"site": "Bi2", "mean": 4.43, "tensor": [[4.83, 0.04, 0], [-0.04, 4.83, 0], [0, 0, 3.62]]}, {"site": "Mg1", "mean": 2.3, "tensor": [[2.14, -0.01, 0], [0.01, 2.14, 0], [0, 0, 2.63]]}, {"site": "Mg2", "mean": 2.44, "tensor": [[2.32, 0.28, 0], [-0.28, 2.32, 0], [0, 0, 2.7]]}, {"site": "O1", "mean": -2.28, "tensor": [[-1.85, 0.21, -0.37], [0.1, -2.81, 0.2], [-0.42, 0.04, -2.17]]}, {"site": "O2", "mean": -2.29, "tensor": [[-2.52, 0.6, 0.18], [0.91, -2.53, 0.33], [0.14, 0.53, -1.82]]}]}, "ground_state": {"method": "r²SCAN", "program": "dft", "energy_above_hull_meV_per_atom": 76, "magnetic_order": "none"}, "notes_on_the_results": {"notes": ["Where the gap without exact exchange is narrow or closed, as it is here, HSE06's electronic permittivity can be far off. In our test on PbS, as HSE06 relaxed it, it was 24% too low."]}, "run_times": {"this_property": ["HSE06 single point (10 atoms, 50 k-points): 8 s on 16 vCPUs (AMD EPYC).", "HSE06 DFPT permittivity and Born charges with their ground state (10 atoms, 50 k-points, further k-points of its own for the field's response): 34 s on 16 vCPUs (AMD EPYC).", "Together these used 11 vCPU-minutes."]}}